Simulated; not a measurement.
{"formula": "La5RhZn4", "space_group": "P4/mmm", "property": "plasma frequency and Fermi velocity", "method": {"name": "r²SCAN", "program": "The DFT code and BoltzTraP2 26.3.1", "known_error": "In our tests on 28 metals, its plasma frequencies missed the measured ones by 13% in the median and were mostly too high, most of all in the magnets Fe and FeSn, at 1.7 and 2.6 times the measured."}, "notes": ["BoltzTraP2 interpolated the bands from 240 irreducible k-points. The sums over the Fermi surface are at 300 K, without spin–orbit coupling. The plasma frequency is Drude's, unscreened. All electrons are taken to have one mean free path λ, which isn't calculated. Correlations that make electrons heavier are left out."], "structure": {"cell": {"a": 3.723, "c": 18.538}, "sites": [["La", "1a", 0, 0, 0], ["La", "2g", 0, 0, 0.2034], ["La", "2g", 0, 0, 0.4106], ["Rh", "1d", 0.5, 0.5, 0.5], ["Zn", "2h", 0.5, 0.5, 0.1019], ["Zn", "2h", 0.5, 0.5, 0.3035]], "relaxed_in": "r²SCAN", "starting_structure": "a calculated one from the Alexandria database"}, "values": {"plasma_frequency_eV": 3.37, "rms_fermi_velocity_1e5_m_per_s": 3.65, "resistivity_times_mean_free_path_1e-16_ohm_m2": 17.5, "lowest_plasma_frequency_eV": 2.55, "highest_plasma_frequency_eV": 3.71, "resistivity_times_mean_free_path_along_best_axis_1e-16_ohm_m2": 14.5, "resistivity_times_mean_free_path_along_worst_axis_1e-16_ohm_m2": 29.5}, "ground_state": {"method": "r²SCAN", "program": "dft", "energy_above_hull_meV_per_atom": 40, "magnetic_order": "none"}, "notes_on_the_results": {"notes": ["The plasma frequency is 3.71 eV in the ab plane and 2.55 along c, with a root mean square of 3.37. On their own k-mesh, these sums have 0.84 states per eV and atom at the Fermi level.", "The resistivity times λ is 14.5 × 10⁻¹⁶ Ω m² in the ab plane and 29.5 along c, with a harmonic mean of 17.5."]}, "run_times": {"this_property": ["r²SCAN single point with band energies (10 atoms, 256 k-points, bands at 45 k-points): 28 s on 4 vCPUs (AMD EPYC).", "r²SCAN single point with band energies, 4 runs (10 atoms, 256 k-points): from 12 s (bands at 102 k-points) to 23 s (bands at 320 k-points) on 16 vCPUs (AMD EPYC), summing to 73 s.", "BoltzTraP2, band interpolation and Boltzmann transport, 3 runs (10 atoms, 10 bands): from 4 s (45 irreducible k-points) to 5 s (240 irreducible k-points) on 4 vCPUs (AMD EPYC), summing to 14 s.", "Together these used 22 vCPU-minutes."]}}